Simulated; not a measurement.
{"formula": "Pd3SbTe", "space_group": "Pmc2_1", "property": "optical response and colour of a metal", "method": {"name": "r²SCAN", "program": "dft", "known_error": "In our tests on 21 metals, its reflectance near 633 nm missed the measured one by 4 percentage points in the median, but by 19 to 28 in copper, TiN and AuAl₂, and in an earlier test by 38 in VN."}, "notes": ["The spectrum is that of independent particles, without local fields or spin–orbit coupling. The free electrons' damping isn't calculated, but taken as 0.1 eV. The transitions between bands are smeared by 0.1 eV, and their lifetimes, which would smooth peaks and dips, are left out.", "A reflectance is a flat surface's at normal incidence, and the colour is that of its mirror reflection in daylight. They and ε are means over polarisations. The film is free-standing and has that mean ε, and the sunlight is AM1.5G. The sphere is far smaller than the wavelength, and a value for a range is a mean over photon energy. The dip is the lowest clear local minimum from 390 to 750 nm, and its place is only rough.", "The lowest plasmon is taken as the first energy at which ε₁ rises through zero with an ε₂ under 2, or under 5 if that zero is sharp. The strongest peak of energy loss can lie far higher. Over 8 eV ε₁ often grazes zero, so the plasmon can be many eV wide, and another zero could have counted. Its energy hasn't been tested against measurement."], "values": {"unscreened_plasma_energy_of_free_electrons_eV": 3.62, "least_unscreened_plasma_energy_over_polarisations_eV": 2.58, "polarisation_of_plasmon_and_onset": "along a", "lowest_plasmon_eV": 15.24, "interband_onset_eV": null, "reflectance_percent": {"450 nm": 52, "550 nm": 60, "633 nm": 58, "650 nm": 57}, "permittivity_at_633_nm": {"ε1": -4.4, "ε2": 20}, "dip_in_reflectance": {"wavelength_nm": 660, "reflectance_percent": 56}, "interband_ε2": {"0.5 eV": 52, "0.75 eV": 46, "1 eV": 39, "1.25 eV": 34, "1.5 eV": 24, "2 eV": 19, "3 eV": 6.9, "5 eV": 5.8}, "plasmonic_quality_−ε1/ε2_at_633_nm": 0.22, "colour_CIELAB": {"L*": 81, "a*": -3, "b*": 7, "C*": 8}, "sunlight_absorbed_by_an_opaque_piece_percent": 39, "daylight_through_a_10_nm_film_percent": 28, "width_of_hyperbolic_range_eV": 0.0, "absorption_of_a_small_sphere_in_water_um2_per_um3": {"400 to 700 nm": 24, "700 to 1350 nm": 5.3}, "mean_interband_ε2_from_800_to_2500_nm": 38}, "structure": {"cell": {"a": 4.29, "b": 7.619, "c": 6.56}, "sites": [["Pd", "2a", 0, 0.0677, 0], ["Pd", "2a", 0, 0.2993, 0.3803], ["Pd", "2b", 0.5, 0.1894, 0.6498], ["Sb", "2b", 0.5, 0.1419, 0.2437], ["Te", "2a", 0, 0.3632, 0.7772]], "relaxed_in": "r²SCAN", "starting_structure": "a calculated one from the Alexandria database"}, "ground_state": {"method": "r²SCAN", "program": "dft", "energy_above_hull_meV_per_atom": 88, "magnetic_order": "none"}, "notes_on_the_results": {"notes": ["The free electrons' plasma energy is 3.62 eV (4.7 along a, 2.6 along b and 3.3 along c). The plasmon is given for light polarised along a, where the crystal conducts best. That polarisation's ε₁ first rises through zero at 3.23 eV, but with an ε₂ of 5.8 that is too damped to count as a plasmon. The lowest zero that is sharp, or has little loss, is the plasmon at 15.24 eV.", "For light polarised along a, the ε₂ of the transitions between bands is already over 1 at 0.3 eV, the lowest energy that is looked at, so no onset is given. A clear window, in which it stays under 1 just above the plasmon, is looked for only where the plasmon lies under 5 eV.", "At 633 nm, by axis, ε is −2.8 + 16i along a, −1.5 + 19i along b and −9.0 + 23i along c. Depending on the polarisation, it reflects 54% along a, 55% along b and 64% along c, a contrast of 10 points.", "The absorption of a small sphere of it in water has no strong, clear peak between 0.5 and 5 eV, but rises to 70 μm² per μm³ by 5 eV. The sphere's plasmon needs ε₁ near −3.5 and a small ε₂.", "From 3.24 eV to 4.63 eV, ε₁ is negative for one polarisation and positive for another, and that is the widest of several such stretches. But to count as hyperbolic it has to be larger in size than ε₂ in both, and no such range is 0.05 eV wide. Within that stretch it comes nearest at 3.40 eV, where ε is 1.5 + 6.1i along a, 0.85 + 6.8i along b and −1.6 + 6.5i along c."]}, "run_times": {"this_property": ["r²SCAN single point with independent-particle optics (10 atoms, 280 k-points, 140-point k-mesh for the optics, 178 bands, k·p interpolation between the k-points): 5.2 min on 4 vCPUs (Intel Xeon)."]}}